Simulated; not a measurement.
{"formula": "Sb5O7I", "space_group": "P2_1/c", "property": "the gap in a hybrid whose share of exact exchange follows the crystal's screening", "method": {"name": "a dielectric-dependent hybrid, starting from the crystal as relaxed in r²SCAN+rVV10", "program": "dft", "run_in": "DD-r²SCANH with spin–orbit coupling", "in_general": "DD-r²SCANH is r²SCAN with a share 1/ε∞ of exact exchange at every range. Elements beyond Ni bring spin–orbit coupling, except beside some lanthanides. Zero-point motion, narrowing wide gaps by up to 1 eV, is omitted. Allowing for both, over 39 solids (Riemelmoser et al., 2026, Nat. Commun. 17, 8323) its mean error was 0.1 eV for gaps under 4.5 eV and 0.4 above. HSE06 rivals it only below 2 eV. The DFT code gives the permittivity and the levels, and our own scripts find the band edges among them.", "caveats": ["This hybrid has no fitted number, but its authors chose r²SCAN as its base by agreement with measured band gaps, and this crystal may have been among those compared."]}, "values": {"band_gap_by_DD-r²SCANH_in_eV": 3.99, "excess_of_the_least_direct_gap_over_the_band_gap_by_DD-r²SCANH_in_eV": 0, "electronic_permittivity_by_r²SCAN": 5.03}, "structure": {"cell": {"a": 6.77, "b": 12.652, "c": 13.475, "beta": 121.19}, "sites": [["Sb", "4e", 0.0424, 0.2363, 0.0963], ["Sb", "4e", 0.3268, 0.241, 0.4332], ["Sb", "4e", 0.3263, 0.5506, 0.0814], ["Sb", "4e", 0.3308, 0.548, 0.5721], ["Sb", "4e", 0.3441, 0.7438, 0.2581], ["O", "4e", 0.0189, 0.6116, 0.5025], ["O", "4e", 0.102, 0.6709, 0.0418], ["O", "4e", 0.3383, 0.2479, 0.5869], ["O", "4e", 0.3964, 0.6681, 0.4948], ["O", "4e", 0.4578, 0.633, 0.7147], ["O", "4e", 0.4754, 0.6164, 0.004], ["O", "4e", 0.4804, 0.1383, 0.2766], ["I", "4e", 0.0318, 0.0051, 0.7446]], "relaxed_in": "r²SCAN+rVV10", "starting_structure": "a measured one from the Crystallography Open Database"}, "notes_on_the_results": {"notes": ["The DFT code calculated the crystal as relaxed in r²SCAN+rVV10, with no atom moved, in the dielectric-dependent hybrid DD-r²SCANH, which here is r²SCAN with 19.9% exact exchange at every range.", "That share is the inverse of the electronic permittivity, which by perturbation theory in r²SCAN is 5.03, the mean of the principal values 4.93, 4.94 and 5.20.", "Band gap in DD-r²SCANH, with spin–orbit coupling: 3.99 eV, direct, at Γ. Without the coupling the band gap is 4.19 eV. The change that the coupling makes was found on a coarser k-mesh."]}, "run_times": {"this_calculation": ["r²SCAN DFPT permittivity and Born charges with their ground state (52 atoms, 16 k-points, further k-points of its own for the field's response): 85 s on 16 vCPUs (AMD EPYC).", "r²SCAN-based global hybrid single point with band energies, 2 runs (52 atoms, bands at 7 k-points): 4.8 min (6 k-points) and 6.4 min (4 k-points) on 32 vCPUs (AMD EPYC).", "r²SCAN+SOC single point with band energies (52 atoms, 12 k-points, with a search for the band edges over many further k-points): 81 s on 16 vCPUs (AMD EPYC).", "r²SCAN-based global hybrid+SOC single point with band energies (52 atoms, 4 k-points, bands at 1 k-point): 18 min on 32 vCPUs (AMD EPYC).", "Together these used 16 vCPU-hours."]}}